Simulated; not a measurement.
{"material": "amorphous SiO₂/largely crystalline HfO₂ with an oxide layer of 75% Po and 25% Ga", "family": "dipole layers between amorphous silica and largely crystalline hafnia", "design": {"dopant": "Po", "codopant": "Ga", "share": 25}, "added_cations_1e14_per_cm2": {"Ga": 1.81, "Po": 5.44}, "method": "Learned potentials made this structure. NEP89 quenched the two films, and PET-MAD relaxed them, and then, with every mass set to 25 u, melted the middle of the stack at 5000 K, held it at 3200 K for 4.5 ps, cooled it to 1400 K in 9 ps and then to 100 K, and relaxed it. r²SCAN at 500 eV (PAW, Γ point, dipole correction) then relaxed it for up to 12 steps, towards 0.12 eV/Å. Atoms tagged 0 stayed where the potentials put them, and those tagged 2 moved as one body. The undoped stacks' and crystalline oxides' values were calculated beforehand in the DFT code, with the same PAW files. A threshold shift is the vacuum step of a blank, which is the same stack with a layer of HfO₂, less this stack's.", "check_against_measurements": "This method missed its check: for six elements, differences between mean shifts were 0.32 V off, where 0.25 was allowed and predicting no change gives 0.44. That supports a large change's direction, and not its size. The other quantities are unchecked. No measured shift was compared for Ga. No measured shift was compared for Po.", "limits": "There is no silicon channel, gate metal or fixed charge, and the layer was put at the interface by hand. The potentials have no explicit long-range electrostatics. PET-MAD's energies favour large dipoles more than r²SCAN's do, so it probably exaggerates differences between layers. The slab's free faces can set its gap. The melt's height is fixed by an assumed volume for each oxide, which the added thickness mostly repeats.", "note": "This is one small glass. Its step scatters from glass to glass by 0.6 to 1.2 V, depending on the layer, so only the mean of many is a prediction. A state's shares are as the DFT code divides it among the atoms, and another division would give other shares.", "zero_of_the_shifts": "The blank only adds HfO₂ to HfO₂, which should shift nothing, yet its vacuum step lies 0.26 ± 0.05 V from that of the stack with no layer, for an unknown cause. So the zero of these shifts is unsure by about that much, and those from the blank were mostly more negative than the measured ones.", "threshold_shift_of_all_cells_V": {"mean": -0.705, "standard_error": 0.066, "cells": 123, "mean_from_the_stack_with_no_layer": -0.446}, "r2SCAN": {"vacuum_step_hafnia_less_silica_eV": -0.27, "slab_gap_eV": 3.195, "highest_filled_state_shares": {"O": 0.95, "Si": 0.0, "Hf": 0.05, "Ga": 0.0, "Po": 0.0}, "lowest_empty_state_shares": {"O": 0.45, "Si": 0.01, "Hf": 0.05, "Ga": 0.01, "Po": 0.48}, "threshold_shift_V": -1.356, "largest_force_left_eV_per_angstrom": 0.224, "dopants": {"Ga": {"effective_coordination_number": 4.04, "oxygen_bond_angstrom": 1.849, "share_of_its_oxygens_on_Si": 0.29, "share_of_its_oxygens_on_Hf": 0.57}, "Po": {"effective_coordination_number": 3.54, "oxygen_bond_angstrom": 2.067, "share_of_its_oxygens_on_Si": 0.41, "share_of_its_oxygens_on_Hf": 0.55}}, "Si_O_Si_bridges": 41, "oxygens_on_one_Si": 14, "O_O_bonds": 0}, "structure_from_the_learned_potentials": {"cell_angstrom": [10.5, 10.5, 29.0], "elements": "O O O Si O Si Si Si O O O O O O Si O Si Si O O O O O O Si O Si O O Si Si Si O Si O O O Si Si O O O O O O O O Si O O O Si O Si O O O O O O Si O Si O Si O Si O Si O Si O O O O O O O Hf O O O O O O Hf Hf Hf O Hf O Hf O O Hf O O O O O O O O O O Hf O O Hf O O O O Hf O Hf Hf O O O O Hf O Hf O O Hf O O O Hf Hf O O Hf Hf Hf Hf O Hf Hf O O Hf O O O O Ga O O Po O O O Ga O Po Po O O Po O Po O O Po", "tags": "10100011111111100111100011000101010111110011101110101110000000100111000011211211212212221111122212121121122211221111222221211221111121222221222111111111111111111111111", "positions_angstrom": [[6.263, 7.469, 11.166], [4.009, 0.845, 5.598], [6.931, 1.913, 12.616], [4.506, 9.771, 5.713], [3.148, 3.468, 6.065], [2.521, 4.906, 6.662], [3.22, 4.916, 9.622], [9.316, 2.938, 9.033], [5.293, 9.336, 12.59], [9.645, 5.627, 10.94], [8.652, 8.458, 16.458], [9.429, 0.859, 10.994], [1.796, 5.39, 10.225], [8.983, 8.939, 9.88], [5.119, 8.336, 13.912], [4.399, 2.02, 7.958], [7.486, 9.611, 5.904], [4.405, 2.206, 9.628], [2.725, 0.609, 12.966], [4.015, 0.856, 10.47], [7.621, 9.706, 11.867], [7.993, 0.663, 5.763], [10.472, 0.589, 6.147], [8.596, 8.468, 5.49], [6.24, 9.083, 11.282], [7.22, 5.61, 9.688], [9.773, 7.464, 6.046], [3.448, 8.718, 5.002], [9.188, 4.302, 8.175], [2.832, 0.23, 11.376], [3.411, 1.947, 6.66], [8.204, 4.85, 10.728], [0.634, 7.739, 5.156], [0.304, 1.741, 11.003], [2.069, 1.305, 7.318], [5.775, 6.846, 13.95], [10.165, 9.196, 12.336], [9.131, 9.794, 11.272], [0.646, 6.349, 10.837], [8.38, 3.302, 10.272], [2.666, 6.396, 5.954], [0.243, 10.16, 8.543], [0.68, 7.674, 9.906], [3.278, 3.334, 9.921], [0.506, 2.494, 12.406], [9.349, 5.873, 5.973], [5.92, 9.668, 9.778], [9.483, 9.241, 17.685], [2.709, 9.085, 11.428], [8.902, 1.745, 8.041], [5.769, 2.751, 10.37], [9.834, 4.478, 6.686], [4.527, 5.664, 10.262], [6.231, 3.203, 11.903], [0.262, 2.708, 9.69], [1.863, 9.152, 6.842], [10.144, 7.732, 7.622], [6.03, 9.548, 5.131], [9.42, 3.087, 5.881], [0.948, 4.583, 6.835], [9.185, 1.55, 6.441], [3.348, 5.159, 8.019], [5.89, 6.494, 9.936], [7.209, 9.273, 7.467], [2.166, 7.961, 5.727], [4.935, 3.668, 12.71], [10.278, 8.634, 8.959], [7.279, 4.506, 12.033], [1.078, 0.036, 7.203], [4.611, 9.432, 7.31], [5.838, 8.989, 8.265], [5.655, 7.423, 8.653], [0.66, 0.766, 20.404], [0.164, 4.17, 15.857], [1.567, 4.316, 23.946], [6.002, 9.072, 15.119], [0.4, 7.802, 20.412], [4.006, 0.807, 23.996], [1.471, 9.452, 19.77], [0.442, 6.014, 18.185], [1.602, 2.569, 21.989], [8.022, 4.23, 20.014], [1.566, 0.816, 23.942], [6.819, 7.81, 23.947], [2.727, 3.521, 14.132], [5.444, 4.31, 22.473], [0.195, 4.312, 22.471], [8.112, 6.059, 23.571], [3.182, 8.257, 16.969], [6.832, 2.501, 19.799], [3.076, 3.247, 17.17], [1.612, 6.097, 19.9], [3.548, 2.155, 19.33], [4.009, 4.309, 23.997], [5.443, 0.808, 22.474], [9.256, 0.812, 23.998], [2.949, 6.078, 18.269], [1.604, 9.56, 21.988], [5.688, 0.809, 20.364], [9.259, 4.311, 23.996], [2.595, 5.634, 15.634], [2.839, 7.791, 20.1], [9.575, 2.563, 22.181], [0.24, 4.404, 20.347], [1.544, 0.918, 18.1], [8.11, 9.558, 23.572], [9.58, 9.564, 22.183], [4.327, 2.558, 22.183], [1.679, 6.98, 16.793], [2.718, 4.326, 20.025], [6.854, 6.061, 21.987], [9.578, 6.061, 22.177], [8.501, 3.284, 17.462], [4.134, 4.306, 18.601], [5.856, 7.826, 20.32], [9.464, 4.646, 18.646], [8.109, 2.56, 23.573], [4.328, 9.558, 22.18], [6.855, 9.555, 21.99], [6.818, 4.313, 23.943], [1.568, 7.809, 23.94], [6.97, 9.762, 19.804], [1.604, 6.057, 21.984], [6.894, 3.452, 16.207], [5.344, 4.553, 15.512], [4.329, 6.058, 22.18], [0.192, 0.814, 22.473], [5.367, 6.074, 18.349], [3.431, 9.878, 19.076], [1.135, 1.797, 15.368], [10.102, 2.026, 16.66], [1.53, 2.559, 19.791], [9.26, 7.809, 23.993], [8.519, 2.282, 15.145], [0.195, 7.81, 22.468], [5.447, 7.808, 22.473], [2.859, 6.058, 23.569], [2.858, 2.56, 23.572], [4.008, 7.808, 23.997], [6.745, 5.928, 19.845], [2.86, 9.557, 23.571], [6.852, 2.559, 21.99], [6.815, 0.809, 23.943], [4.194, 7.869, 18.638], [0.55, 8.78, 17.889], [6.063, 8.899, 18.004], [9.458, 0.246, 17.081], [8.665, 9.02, 19.055], [2.04, 3.835, 15.805], [0.322, 3.074, 18.252], [6.015, 1.747, 15.451], [1.624, 8.616, 13.128], [8.038, 5.275, 15.545], [7.973, 1.006, 19.417], [1.496, 0.733, 10.662], [1.773, 2.034, 13.643], [0.191, 7.016, 15.296], [9.762, 5.405, 14.514], [7.32, 0.814, 14.278], [1.125, 6.725, 12.364], [5.898, 3.133, 17.999], [6.873, 7.545, 16.56], [3.517, 8.073, 14.048], [3.482, 0.968, 17.684], [8.044, 6.214, 18.34], [5.474, 4.322, 20.312], [4.23, 5.196, 13.97]]}, "structure_after_r2SCAN": {"cell_angstrom": [10.5, 10.5, 29.0], "elements": "O O O Si O Si Si Si O O O O O O Si O Si Si O O O O O O Si O Si O O Si Si Si O Si O O O Si Si O O O O O O O O Si O O O Si O Si O O O O O O Si O Si O Si O Si O Si O Si O O O O O O O Hf O O O O O O Hf Hf Hf O Hf O Hf O O Hf O O O O O O O O O O Hf O O Hf O O O O Hf O Hf Hf O O O O Hf O Hf O O Hf O O O Hf Hf O O Hf Hf Hf Hf O Hf Hf O O Hf O O O O Ga O O Po O O O Ga O Po Po O O Po O Po O O Po", "tags": "10100011111111100111100011000101010111110011101110101110000000100111000011211211212212221111122212121121122211221111222221211221111121222221222111111111111111111111111", "positions_angstrom": [[6.22, 7.534, 11.154], [4.009, 0.845, 5.598], [6.536, 1.911, 12.7], [4.506, 9.771, 5.713], [3.148, 3.468, 6.065], [2.521, 4.906, 6.662], [3.169, 4.943, 9.62], [9.273, 2.948, 9.025], [5.099, 9.435, 12.438], [9.579, 5.612, 10.969], [8.065, 8.712, 16.329], [9.322, 0.907, 10.896], [1.739, 5.417, 10.209], [8.906, 8.974, 9.832], [4.898, 8.475, 13.776], [4.399, 2.02, 7.958], [7.486, 9.611, 5.904], [4.337, 2.227, 9.63], [2.617, 0.78, 12.999], [3.925, 0.893, 10.486], [7.521, 9.763, 11.848], [7.993, 0.663, 5.763], [10.472, 0.589, 6.147], [8.596, 8.468, 5.49], [6.153, 9.151, 11.241], [7.144, 5.598, 9.751], [9.773, 7.464, 6.046], [3.448, 8.718, 5.002], [9.188, 4.302, 8.175], [2.733, 0.319, 11.432], [3.411, 1.947, 6.66], [8.142, 4.815, 10.754], [0.634, 7.739, 5.156], [0.194, 1.79, 10.982], [2.069, 1.305, 7.318], [5.547, 6.977, 13.788], [10.063, 9.286, 12.266], [9.007, 9.858, 11.211], [0.573, 6.349, 10.832], [8.3, 3.294, 10.238], [2.666, 6.396, 5.954], [0.243, 10.16, 8.543], [0.592, 7.685, 9.924], [3.206, 3.36, 9.903], [0.293, 2.556, 12.376], [9.349, 5.873, 5.973], [5.871, 9.721, 9.733], [8.825, 9.644, 17.475], [2.533, 9.182, 11.471], [8.902, 1.745, 8.041], [5.663, 2.824, 10.399], [9.834, 4.478, 6.686], [4.446, 5.73, 10.282], [6.058, 3.272, 11.952], [0.218, 2.765, 9.678], [1.863, 9.152, 6.842], [10.144, 7.732, 7.622], [6.03, 9.548, 5.131], [9.42, 3.087, 5.881], [0.948, 4.583, 6.835], [9.185, 1.55, 6.441], [3.348, 5.159, 8.019], [5.838, 6.521, 9.961], [7.209, 9.273, 7.467], [2.166, 7.961, 5.727], [4.803, 3.942, 12.685], [10.228, 8.653, 8.953], [7.254, 4.458, 12.082], [1.078, 0.036, 7.203], [4.611, 9.432, 7.31], [5.838, 8.989, 8.265], [5.655, 7.423, 8.653], [-0.08, 1.152, 20.238], [-0.329, 4.408, 15.551], [0.77, 4.701, 23.804], [5.619, 9.274, 14.997], [-0.378, 8.171, 20.25], [3.209, 1.192, 23.853], [0.701, 9.81, 19.655], [-0.273, 6.399, 18.003], [0.805, 2.954, 21.847], [7.28, 4.636, 19.862], [0.769, 1.201, 23.8], [6.022, 8.196, 23.804], [2.42, 3.784, 13.972], [4.646, 4.695, 22.33], [-0.602, 4.698, 22.328], [7.315, 6.444, 23.428], [2.492, 8.612, 16.761], [6.142, 2.862, 19.706], [2.511, 3.658, 16.966], [0.868, 6.489, 19.755], [2.771, 2.529, 19.156], [3.212, 4.694, 23.854], [4.646, 1.193, 22.331], [8.459, 1.197, 23.856], [2.246, 6.46, 18.124], [0.807, 9.946, 21.846], [4.946, 1.174, 20.162], [8.462, 4.696, 23.854], [2.028, 6.048, 15.405], [2.088, 8.177, 19.93], [8.778, 2.949, 22.038], [-0.523, 4.798, 20.202], [0.735, 1.374, 17.868], [7.313, 9.944, 23.429], [8.783, 9.949, 22.04], [3.53, 2.944, 22.04], [1.027, 7.298, 16.617], [1.978, 4.72, 19.877], [6.056, 6.446, 21.845], [8.781, 6.446, 22.035], [7.915, 3.533, 17.428], [3.425, 4.686, 18.476], [5.085, 8.209, 20.174], [8.761, 5.028, 18.512], [7.312, 2.946, 23.431], [3.531, 9.943, 22.038], [6.058, 9.94, 21.847], [6.021, 4.698, 23.801], [0.771, 8.195, 23.798], [6.27, 10.159, 19.693], [0.807, 6.443, 21.842], [6.336, 3.672, 16.187], [4.859, 4.844, 15.464], [3.532, 6.444, 22.038], [-0.605, 1.2, 22.33], [4.67, 6.452, 18.203], [2.631, 10.273, 18.851], [0.799, 2.054, 15.29], [9.691, 2.381, 16.54], [0.792, 2.961, 19.683], [8.463, 8.194, 23.85], [8.089, 2.658, 15.018], [-0.602, 8.195, 22.326], [4.65, 8.193, 22.331], [2.062, 6.443, 23.426], [2.061, 2.945, 23.429], [3.211, 8.193, 23.854], [5.991, 6.302, 19.75], [2.063, 9.942, 23.428], [6.055, 2.944, 21.848], [6.018, 1.195, 23.801], [3.466, 8.268, 18.478], [-0.118, 9.194, 17.729], [5.379, 9.246, 17.87], [8.76, 0.607, 16.73], [7.961, 9.492, 18.826], [1.569, 4.253, 15.538], [-0.246, 3.598, 18.074], [5.635, 1.868, 15.527], [1.425, 8.642, 13.089], [7.564, 5.562, 15.674], [7.327, 1.389, 19.439], [1.414, 0.813, 10.685], [1.576, 2.186, 13.616], [-0.411, 7.282, 15.065], [9.094, 5.678, 14.421], [7.044, 1.001, 14.44], [1.049, 6.764, 12.347], [5.238, 3.476, 17.9], [6.309, 7.82, 16.6], [3.315, 8.137, 13.903], [2.686, 1.366, 17.501], [7.346, 6.678, 18.294], [4.725, 4.699, 20.175], [3.935, 5.451, 13.822]]}, "run_times": ["melt and quench of 2 cells with the learned potential PET-MAD, 64 runs (167 atoms): 2,151 to 11,276 s each on 4 vCPUs (AMD EPYC, Intel Xeon).", "r²SCAN relaxation, 127 runs (167 atoms): 520 to 3,984 s each on 16 vCPUs (AMD EPYC, Intel Xeon).", "HSE06 single point, 4 runs (167 atoms): 663 to 1,108 s each on 16 vCPUs (AMD EPYC, Intel Xeon)."]}